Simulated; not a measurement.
{"formula": "La2ReOs2B5", "space_group": "C2", "property": "Bader charges", "method": {"name": "r²SCAN, with Bader's analysis of the density", "program": "our DFT code", "known_error": "In our tests on over 100 crystals, our DFT code's and VASP's mean charges of an element differed by 0.01 e in the median, and by about 0.3 e at most, in perchlorates, where our DFT code's match a calculation with all the electrons."}, "notes": ["Sites are numbered by element in the order of the structure's list, and are given only where an element's atoms differ by 0.05 e or more.", "A Bader charge is not an oxidation state: in a salt it's usually smaller, and in an alloy it also counts how the atoms share the space.", "Our own script averages the atoms' charges, and gives any maximum of the density on a bond between two like atoms of a non-metal or metalloid to those atoms.", "Electrons between the atoms, as in an electride, count as an atom's unless the density has a maximum there.", "The values leave out spin–orbit coupling."], "structure": {"cell": {"a": 10.828, "b": 4.11, "c": 8.104, "beta": 125.31}, "sites": [["La", "4c", 0.1663, 0, 0.7608], ["Re", "2a", 0, 0.2246, 0], ["Os", "4c", 0.1326, 0.49, 0.4055], ["B", "2b", 0, 0.4963, 0.5], ["B", "4c", 0.0279, 0.731, 0.1209], ["B", "4c", 0.1437, 0.0043, 0.3144]], "relaxed_in": "r²SCAN", "starting_structure": "a calculated one from the Open Quantum Materials Database"}, "values": {"mean_charges_e": {"La": 1.52, "Re": -0.04, "Os": -0.51, "B": -0.4}, "charges_of_unlike_sites_e": {"B1": -0.4, "B2": -0.52, "B3": -0.27}, "mean_basin_volumes_Å3": {"La": 21.5, "Re": 20.3, "Os": 18.2, "B": 9.5}}, "ground_state": {"method": "r²SCAN", "program": "our DFT code", "energy_above_hull_meV_per_atom": 0, "magnetic_order": "none"}, "run_times": {"this_property": ["Our DFT code, r²SCAN single point with Bader charges (10 atoms, 576 k-points): 84 s on 16 vCPUs (Intel Xeon)."]}}